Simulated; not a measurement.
{"formula": "CdO", "space_group": "Fm-3m", "property": "sound speeds, the Debye temperature, and rough estimates of the thermal conductivity", "method": {"name": "Christoffel's equation for sound, starting from the crystal as relaxed in revPBE+D3", "program": "dft", "run_in": "revPBE+D3", "by_quantity": ["Debye temperature, longitudinal speed of sound, transverse speed of sound: revPBE+D3, from the elastic constants"], "in_general": "The elastic constants, from strained cells in the ground state's own method, give the speeds and the Debye temperature. Cahill's model gives the conductivity of a glass, and Slack's formula a rough one for the crystal, with no scattering calculated and the anharmonicity guessed from Poisson's ratio. In our test on 51 measured crystals, with r²SCAN's elastic constants, Slack's was typically off by a factor of 2.6, either way. The ground state's own program gives the stresses. Our own scripts fit the elastic constants to them, and apply the published formulas."}, "values": {"longitudinal_sound_speed_of_a_polycrystal_in_km/s": 4.93, "shear_sound_speed_of_a_polycrystal_in_km/s": 2.44, "Debye_mean_of_the_sound_speeds_in_km/s": 2.74, "highest_sound_speed_in_any_direction_in_km/s": 5.02, "lowest_sound_speed_in_any_direction_in_km/s": 2.36, "acoustic_impedance_of_a_polycrystal_in_MRayl": 39.8, "Debye_temperature_from_the_elastic_constants_in_K": 345, "least_lattice_thermal_conductivity_at_300_K_by_Cahill's_model_in_W/(m_K)": 0.88, "lattice_thermal_conductivity_at_300_K_by_Slack's_formula_in_W/(m_K)": null}, "structure": {"cell": {"a": 4.727}, "sites": [["Cd", "4a", 0, 0, 0], ["O", "4b", 0.5, 0.5, 0.5]], "relaxed_in": "revPBE+D3", "starting_structure": "a measured one from the Crystallography Open Database"}, "notes_on_the_results": {"notes": ["Sound, from the elastic constants by the DFT code's revPBE+D3: in a polycrystal 4.93 km/s lengthwise and 2.44 in shear, from a bulk modulus of 132 GPa, a shear modulus of 48.1 GPa and a density of 8.08 g/cm³. Its acoustic impedance is 39.8 MRayl.", "The three waves' speeds in km/s are 5.02, 2.36 and 2.36 along a. Over all directions they range from 2.36 to 5.02.", "Debye temperature: 345 K, from a mean speed of 2.74 km/s, which is over the single crystal's directions and weights the slowest waves most.", "Cahill's model gives 0.88 W/(m K) at 300 K for the conductivity that its lattice would have as a glass, which is roughly the least that it could have.", "In revPBE+D3 it is a metal, whose electrons carry and scatter heat, so Slack's estimate is left out."]}, "run_times": {"this_calculation": ["revPBE+D3 relaxation in a fixed cell for the elastic constants, 2 runs (2 atoms, 24×24×24 k-mesh, 1 step): 3 to 5 s each on 16 vCPUs (Intel Xeon)."]}}